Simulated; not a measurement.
{"film": "amorphous La₂O₃", "guest": "Zn", "method": "Plane-wave PAW DFT in our DFT code, at Γ, in fixed periodic cells with one added atom of the guest. Many starts were proposed by a learned potential, and r²SCAN found every structure here, with a cutoff of 330 eV, coarse grids and a held total spin. Energies are single points at those structures, with a free spin and the program's search for lower electronic states, in r²SCAN, r²SCAN+rVV10 and PBEsol at 570 eV, and in HSE06 and DD-PBE0 at 510 eV. (The cutoffs are smooth, and the program's warnings quote their upper ends, 10% higher.) Another method may prefer another site, spin or path than r²SCAN's. DD-PBE0 is PBE0 with 1/ε∞ of exact exchange, here 0.24. A full shell with a wide gap was tested for a magnetic state only in r²SCAN. There is no spin–orbit coupling, and no thermal or zero-point term. A cell's highest filled and lowest empty Kohn–Sham levels are given where they lie at the guest, shifted for its images, which can put them outside the gap.", "cells": "The film is modelled by 6 periodic cells, with no surface, which were chosen from 9 for a low energy and a wide gap. First the learned potential PET-MAD-S 1.6 quenched them from the melt at a median rate of about 400 K/ps, with springs to keep hot anions from pairing. r²SCAN, in an earlier build of our DFT code, then aged each by keeping whichever of over 100 local disturbances lowered it, and r²SCAN+rVV10 relaxed it to zero stress. This record uses 2 of them. Cell 2 is left out, as its film partly crystallised during the searches.", "check_against_measurements": "We found no measured energy of solution or charge level to check these against. Ten ions' bonds in silica, two silicate glasses and As₂Se₃ were a mean of 3.7% from those in X-ray absorption, and mostly too long, which missed our mark of 3%. The measured ions have compensating charges nearby, which these lack, and six are in a glass of another composition.", "known_errors": "Cells scatter by a median 0.14 eV, and in 10 trials another seed's first search moved the stablest energy by a mean of 0.15 eV (each about 6% of a typical one), and at worst by 0.65 eV. In cells four times as large, 9 energies at charge +1 moved by a mean of 0.02 eV (about 1%), 16 at +2 by 0.10 eV (2%), and 10 at higher charges by 0.25 eV (5%), and at worst by 0.53 eV. About a tenth of charged sites have a potential that is centred away from the guest, and can be further off. VASP's r²SCAN, at the same structures, differed from 21 energies of solution by a mean of 0.04 eV (1.5%). A search twice as hard found a site over 0.1 eV lower for 16 of 81 charges, and ended that much higher for 3. Real films have rarer and deeper sites, and other defects, than a few small cells do, and their density may differ.", "film_alone": {"atoms_in_a_cell": {"La": 42, "O": 63}, "density_g_per_cm3": 6.2, "r²SCAN_permittivity_at_Γ_as_a_median_of_three_cells": {"static": 26.45, "optical": 4.24}, "gap_at_Γ_eV": {"r²SCAN": 3.77, "r²SCAN+rVV10": 3.68, "PBEsol": 3.3, "HSE06": 4.79, "DD-PBE0": 5.44}}, "definitions": "An energy of solution is that of moving one atom from its own crystal (hcp Zn, relaxed in each semilocal method on a dense mesh), or from the vacuum, to the lowest site found in a cell. Any electrons go to or from the middle of that method's gap. A real contact sets another Fermi level, and each eV higher adds the charge × 1 eV, so a negative energy needn't mean that the metal dissolves. A charge is the whole cell's, and needn't be the guest's oxidation state. Its images are corrected by Kumagai and Oba's scheme. Charges from 0 to +2 were tried. A learned potential relaxed over 100 starts in a cell, in its voids and its bonds, and at each charge r²SCAN relaxed the lowest few and some others. In cell 2 r²SCAN also started from low sites found there for Rh, In and Pd. In cell 3 r²SCAN also started from low sites found there for Mo, Pt, Cu and Ag. The guest replaces no atom, so a slow reaction with the film could end lower. A charge has values only if r²SCAN leaves no loose electron, hole or spin in the film in at least half of the cells, though the film's own bonds may take up or give a pair of electrons. A level under 0 or over the gap lies in a band. Two of the film's atoms count as bonded up to 0.33 Å over their covalent radii's sum, unless both are Si, Ge, B or P and they share two or more N, O or C neighbours. A bond is listed as broken or made only if their distance also changes by over 0.5 Å, and a metal's contacts with metals, Si or Ge aren't listed.", "methods_agree_on": {"the_stablest_charge": true, "the_sign_from_its_crystal": true, "the_sign_from_the_free_atom": true}, "run_times": ["the guest's starting places, by geometry alone, 2 runs: 8 to 9 s each on 4 vCPUs (AMD EPYC).", "relaxations with a learned potential, and not DFT, 12 runs (106 atoms): 3 to 18 s each on one shared H100.", "relaxations at each charge, in r²SCAN at the searches' cutoff, in our DFT code, 2 runs (106 atoms): 4,297 to 6,280 s each on 8 vCPUs (AMD EPYC, Intel Xeon).", "single points in r²SCAN, then r²SCAN+rVV10, then PBEsol, with the search for lower states, in our DFT code, 8 runs (105 to 106 atoms): 85 to 1,351 s each on 8 vCPUs (AMD EPYC, Intel Xeon).", "single points in HSE06, then DD-PBE0, with the search for lower states, in our DFT code, 2 runs (105 atoms): 14 to 15 s each on one H200.", "relaxations of the film with the guest taken out, in r²SCAN at the searches' cutoff, in our DFT code, 2 runs (105 atoms): 2,035 to 2,380 s each on 4 vCPUs (Intel Xeon).", "single points in r²SCAN, with the search for lower states, in our DFT code, 2 runs (105 atoms): 94 to 281 s each on 8 vCPUs (AMD EPYC, Intel Xeon).", "single points in HSE06, then DD-PBE0, with the search for lower states, in our DFT code, 3 runs (106 atoms): 17 to 31 s each on one H100.", "relaxations at each charge, in r²SCAN at the searches' cutoff, in our DFT code, 3 runs (106 atoms): 1,076 to 1,735 s each on 4 vCPUs (AMD EPYC 9755).", "single points in HSE06, then DD-PBE0, with the search for lower states, in our DFT code, 3 runs (106 atoms): 512 to 1,073 s each on 16 vCPUs (Intel Xeon).", "the free atom in r²SCAN, in our DFT code (1 atoms): 19 s on 8 vCPUs (AMD EPYC).", "the free atom in r²SCAN+rVV10, in our DFT code (1 atoms): 18 s on 8 vCPUs (AMD EPYC).", "the free atom in PBEsol, in our DFT code (1 atoms): 8 s on 8 vCPUs (AMD EPYC).", "the free atom in HSE06, in our DFT code (1 atoms): 29 s on 8 vCPUs (AMD EPYC).", "the free atom in DD-PBE0, in our DFT code (1 atoms): 28 s on 8 vCPUs (AMD EPYC).", "the guest's own crystal, relaxed in r²SCAN, in our DFT code (2 atoms): 11 s on 8 vCPUs (AMD EPYC).", "the guest's own crystal, relaxed in r²SCAN+rVV10, in our DFT code (2 atoms): 12 s on 8 vCPUs (AMD EPYC).", "the guest's own crystal, relaxed in PBEsol, in our DFT code (2 atoms): 8 s on 8 vCPUs (AMD EPYC)."]}